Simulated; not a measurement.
{"formula": "PtCuAl2", "space_group": "Fm-3m", "property": "orbital make-up of the electronic states", "method": {"name": "r²SCAN, with Löwdin's projections of the states", "program": "our DFT code", "known_error": "In our tests on 61 crystals, our DFT code and VASP agreed within 0.05 eV on a centre and 1 point on a share nine times in ten, but another choice of orbitals often changes a share by 10 to 60% of itself, and typically moves a centre by 0.1 eV, or by 0.3 for an early metal's d and 0.7 for a metal's p."}, "notes": ["Our DFT code projects the states on free atoms' orbitals, made orthogonal by Löwdin's method, and our own script averages over energy, so counts and shares are approximate.", "A shell's centre is the mean energy of the middle 80% of its filled states, over all its element's atoms, and its marks are the means around their 10% and 90% points. Its count includes its share of the bonds, so a formally empty shell has one too.", "Energies are from the Fermi level, and states are counted down to −12 eV, or −17 for Al 3p. A shell may have gaps between its marks, so its centre is a mean and needn't be a level. Weight in a distant band can pull a mark far out, and the centre too.", "Densities of states are of both spins, and are converged to about 5%, except beside narrow peaks and in dips. Those at the Fermi level are averaged over about 0.1 eV, so beside a steep edge they take in its tail.", "The rest of the states lies in shells that aren't named, such as most elements' outer s, or in no orbital, as between the atoms. Most metals' empty p shells aren't projected on, so their neighbours' counts and shares take in part of that weight.", "These states are calculated without spin–orbit coupling, which would split Pt 5d."], "values": {"filled_shells": {"Pt 5d": {"electrons_per_atom": 9.1, "centre_eV": -4.79, "lower_mark_eV": -6.8, "upper_mark_eV": -2.6}, "Cu 3d": {"electrons_per_atom": 9.7, "centre_eV": -4.04, "lower_mark_eV": -5.4, "upper_mark_eV": -3.0}, "Al 3p": {"electrons_per_atom": 2.4, "centre_eV": -4.93, "lower_mark_eV": -9.1, "upper_mark_eV": -1.0}}, "states_at_the_fermi_level_per_eV_per_atom": 0.21, "mean_states_per_eV_per_atom_in_ranges_from_the_fermi_level": {"−1.5 to 0 eV": 0.28, "−0.3 to 0 eV": 0.22, "0 to 0.3 eV": 0.2, "0 to 1.5 eV": 0.19}, "shares_at_the_fermi_level_percent": {"Al 3p": 53, "Pt 5d": 15, "Cu 3d": 8, "the rest": 24}, "states_at_the_fermi_level_per_eV_per_atom_of_its_element": {"Pt 5d": 0.12, "Cu 3d": 0.068, "Al 3p": 0.22}}, "structure": {"cell": {"a": 6.026}, "sites": [["Pt", "4a", 0, 0, 0], ["Cu", "4b", 0.5, 0.5, 0.5], ["Al", "8c", 0.25, 0.25, 0.25]], "relaxed_in": "r²SCAN", "starting_structure": "a calculated one from the Alexandria database"}, "ground_state": {"method": "r²SCAN", "program": "our DFT code", "energy_above_hull_meV_per_atom": 75, "magnetic_order": "none"}, "notes_on_the_results": {"notes": ["Within 1.5 eV of the Fermi level the density of states, per eV and atom and averaged over about 0.1 eV, is highest (0.37) at the lower end of that range. Within 1.5 eV of the Fermi level it is lowest (0.16) at +0.65 eV.", "The remaining notes are on the crystal's structure and ground state.", "The crystal's relaxation began in space group I4/mmm with 4 atoms in the primitive cell, and ended within 0.03 Å of the higher symmetry of space group Fm-3m."]}, "run_times": {"this_property": ["Our DFT code, r²SCAN single point with density of states (4 atoms, 12×12×12 k-mesh, 22×22×22 k-mesh for the density of states): 55 s on 4 vCPUs (Intel Xeon)."]}}